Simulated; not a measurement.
{"formula": "CsCu2Cl3", "space_group": "Cmcm", "property": "large polarons", "method": {"name": "r²SCAN+rVV10, by Fröhlich's model and Feynman's solution of it, from the band masses, the Born charges and the vibrations at Γ, with the response to a field in r²SCAN", "program": "dft", "known_error": "In our tests on six simple semiconductors and halides, the electrons' coupling lay within 20% of the value that follows from measurements in five (listed by Devreese, arXiv:cond-mat/0004497) and was half of it in CuCl (whose measured phonon we took from memory), and holes, edges of d or f bands and compounds of Pb, Bi or Po weren't tested."}, "notes": ["The remaining notes are on the crystal's structure and ground state.", "A real form can lie above another if it is made at high pressure or temperature. DFT can also misrank two forms, as r²SCAN puts rutile above anatase, and hcp Co above bcc.", "r²SCAN binds monovalent Cu in halides too weakly against divalent Cu and the metal, by 0.3 to 0.5 eV for each Cu atom in our tests against measurement. So it makes the real CuCl, CuBr and CuI unstable, and halides with less Cu too stable.", "r²SCAN+rVV10 puts Cu's and Ag's filled d levels too high, so such a compound's gap is typically 1 to 2 eV too narrow, and can close."], "caution": "Some of these results are doubtful; see the notes after them.", "values": {"electron_frohlich_coupling": null, "electron_polaron_binding_meV": null, "electron_polaron_mass_m_e": null, "hole_frohlich_coupling": null, "hole_polaron_binding_meV": null, "hole_polaron_mass_m_e": null, "mean_longitudinal_polar_phonon_meV": null}, "structure": {"cell": {"a": 9.677, "b": 11.539, "c": 5.308}, "sites": [["Cs", "4c", 0, 0.1798, 0.25], ["Cu", "8e", 0.3352, 0, 0], ["Cl", "4c", 0, 0.6112, 0.25], ["Cl", "8g", 0.2177, 0.8745, 0.25]], "relaxed_in": "r²SCAN+rVV10", "starting_structure": "a measured one from the Crystallography Open Database"}, "ground_state": {"method": "r²SCAN+rVV10", "program": "dft", "energy_above_hull_meV_per_atom": 32, "magnetic_order": "none"}, "notes_on_the_results": {"notes": ["A vibration at Γ is imaginary, at 32i cm⁻¹, so the crystal would distort. That vibration's kinetic energy is 83% Cu and 11% Cl. The model can't be solved with that vibration. ε∞, which doesn't depend on the vibrations, is 3.30.", "The remaining notes are on the crystal's structure and ground state.", "Its volume ends 6% smaller than in the measured structure from which it began, which is beyond the usual error.", "The crystal lies 32 meV per atom above another structure of this formula, one built by analogy with a form of CsCu₂BrCl₂, in space group P-1."]}, "run_times": {"this_property": ["r²SCAN+rVV10 finite-difference Γ-point phonons with their ground state (12 atoms, 54 k-points): 38 s on 16 vCPUs (AMD EPYC).", "r²SCAN DFPT permittivity and Born charges with their ground state (12 atoms, 54 k-points, further k-points of its own for the field's response): 14 s on 16 vCPUs (AMD EPYC).", "r²SCAN+rVV10 single point with band energies (12 atoms, 32 k-points, bands at 56 k-points): 9 s on 16 vCPUs (AMD EPYC).", "Together these used 16 vCPU-minutes."]}}